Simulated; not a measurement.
{"property": "capture of carriers at a defect's level", "host": "bixbyite In₂O₃", "formula": "In2O3", "space_group": "Ia-3", "defect": "Ge on a site of In next to N on a site of O", "symbol": "Ge_In–N_O", "level": "(+3/+2)", "lies_on": "site 2 of In's 2 kinds (6 O at a mean 2.19 Å in the crystal)", "series": ["Capture at the levels of Ge_In–N_O in bixbyite In₂O₃", "Capture at the (+3/+2) level of Ge_In in bixbyite In₂O₃, alone and with a neighbouring defect", "Capture at the (+3/+2) level of N_O in bixbyite In₂O₃, alone and with a neighbouring defect"], "method": "Every value is calculated by DFT, and not measured, in our plane-wave PAW DFT code. Each is under its method's name: the screened hybrid HSE06; DD-r²SCAN, which is r²SCAN with a share of 1/ε∞ = 0.232 of unscreened exact exchange; the middle-range hybrid HISS; or plain r²SCAN, whose gap is too narrow. The cell has 160 sites, on r²SCAN's lattice, with one mean-value k-point and smooth cutoffs centred on 510 eV (HSE06 and HISS) and 540 eV (DD-r²SCAN and r²SCAN). Each charge's start came from a search of many sites, shapes and spins in r²SCAN and HSE06, on an earlier build. HSE06 relaxed those starts. To find two states that a downhill path joins, one charge's structure is then given the other charge and relaxed. Each method relaxed both states at those spins, and followed each along the line through the minima, with closed shells kept unpolarised. Lower electronic states were searched for at both minima's structures, and not at the other points. The points take a looser SCF tolerance than the default, which moved a test's energy by under 0.2 meV. Where the carrier leaves its orbital on the defect, the difference of the two curves is extended as a straight line. Levels have Kumagai and Oba's correction (Phys. Rev. B 89, 195205), and count from that method's own band edges. The ions beyond the cell are added, as a second vibration that a point charge displaces, to the relaxation energies, Huang–Rhys factors, light, barriers and cross-sections. Cross-sections follow Alkauskas, Yan and Van de Walle (Phys. Rev. B 90, 075202), on each method's anharmonic curves. All take HSE06's electron–phonon coupling with the bands within 26 meV of the edge, uncorrected for the cell's charge, and a point charge's Sommerfeld factor at HSE06's harmonic mean mass. That analysis is by our own code. There is no spin–orbit coupling, dispersion term, vibrational entropy or narrowing of the gap by vibrations.", "lab_check": {"result": "This kind missed most of the marks that were set before it was compared with measurements. Only its levels passed. The figures are HSE06's, mostly for Si, Ge and GaN, and no gate oxide or silicon nitride was checked.", "levels": "Passed in HSE06 and DD-r²SCAN, and missed in the other two. 55 of 57 were found, and missed by 0.13 eV on average (10% of the gap), and by up to 0.67. DD-r²SCAN's missed by 0.13, HISS's by 0.18 and r²SCAN's by 0.28. Differences within a host missed by 0.14 eV, which is 90% of their mean size, though those over 0.2 eV had the right sign in 93% of pairs. The only three in oxides (Ga₂O₃ and ZnO) were all about 0.4 eV too shallow (34 to 71% of their depth). HSE06's gaps of GaN and AlN are 8% too narrow, and the other hybrids' 5 to 16% too wide. Oxides' gaps may be further off.", "relaxation_energies": "Missed. 20 were too large by 0.17 eV on average (53% of the measured mean), as an offset and not a factor, and the other hybrids' were larger still. In GaN about 0.07 eV of that comes from how the measured ones are defined. Changes within a host were good to 28%, and those over 0.1 eV had the right sign in 96% of pairs. Ten phonon energies were 37% too low, largely as they leave out the ions beyond the cell.", "light": "Missed. All 16 energies were too low, by 0.45 eV on average (17%; DD-r²SCAN's missed by 12% and HISS's by 11%) and by up to 1.3 in ZnO, though changes over 0.2 eV within a host all had the right sign. Ten widths in GaN were within 11% on average, but their order was unreliable.", "cross_sections": "Missed badly. 30 of 44 got a value. The 16 that release under three times their relaxation energy were off by a median factor of 10, and by up to 10⁵. The other 14 were off by a median factor of about 6,000, and by up to 10¹⁰ or more, nearly all too low, as were all 7 at attractive centres.", "barriers": "Missed. The cross-sections' own had a value for only 11, which missed by 0.02 eV on average, or as much as their size. Of the 16 classical barriers on the curves, 8 were under 0.1 eV, and the rest were 0.12 to 2.3 eV. So a high barrier or a small cross-section here doesn't show that the real capture is slow."}, "known_error": "A random sample, of 69 levels of 25 defects, was repeated in HSE06 in a cell about twice as large, at one k-point. In gaps over 2 eV the levels moved by 0.3% of the gap on average, the relaxation energies by 1.5% of their mean and the barriers by 5% of theirs. In narrower gaps those were 1.3%, 7% and 27%, the last mostly in a few cases. Cross-sections typically moved under twofold, but at worst by over 10⁵ (in Ge). By the later, fuller set of those repeats, about one in nine distances between the minima, and one in seven Huang–Rhys factors, moved by 10% or more. Searching 26 crossings in all coordinates changed their barriers by about 20% of their mean, and lowered 5 by over 0.1 eV. In a small cell, VASP's HSE06 repeated 172 sums of the two relaxation energies to 0.3% of their mean in the wider gaps, and to 0.5% in the narrower. In one more it ended in another electronic state, and was 55% higher. A barrier that rests on an extended curve is rough. Searching 61 defects again, with three times the random moves, found a lower state at 7 of their 183 stable charges (4%).", "definitions": "Q is the mass-weighted distance along the straight line from the higher charge's minimum (x = 0) to the lower's (x = 1). A charge's relaxation energy is its energy at the other's structure above its own minimum. Its phonon energy is from the cell's curvature along Q about that minimum, and its Huang–Rhys factor counts the phonons in its relaxation. A barrier on the curves is the least classical energy at which the two states meet, with the carrier at its band's edge. Tunnelling or a crossing off the line can make a real activation energy far lower, and a repulsive centre's field adds to it. Marcus's is (released − λ)²/4λ, for the mean relaxation energy λ, where the two are within twofold. A capture is inverted if it releases more than the final charge's relaxation energy. Light's energies are vertical ones, between the level and that band's edge. They're given where they lie in the gap and both charges keep the carrier on the defect, and don't show that it glows. A width is at half height, for a Gaussian. It takes one vibration along the line for all those in the cell, and so is narrower than they would give wherever soft and stiff ones both take part. A cross-section is for direct capture by many phonons alone, into one final structure, and is the coefficient over √(3kT/m), with the density-of-states mass. It leaves out capture through excited or hydrogen-like states, other vibrations, Auger capture and light, so a real one can be far larger. The carrier is taken to be in its band, though many oxides trap holes by themselves. A host's atom between the sites, with an empty site beside it, has sometimes just swung aside by about 1 Å, with its bonds whole. A small v is a vacancy.", "notes_with_values_in_HSE06_unless_they_name_another_method": ["In this host HSE06 traps a hole with no defect, about 0.12 eV from its band's edge. So a defect binds one only by as much as its level is deeper than that.", "Some of these results are doubtful; see the notes after them."], "band_gap_eV": {"HSE06": 2.6, "DD-r²SCAN": 3.52, "HISS": 3.55, "r²SCAN": 1.67}, "level_above_valence_band_eV": {"HSE06": 1.58, "DD-r²SCAN": 2.14, "HISS": 2.21, "r²SCAN": 0.75}, "distance_between_the_minima_u½Å": {"HSE06": 4.22, "DD-r²SCAN": 4.3, "HISS": 4.38, "r²SCAN": 3.99}, "longest_move_of_an_atom_Å": {"HSE06": 0.31, "DD-r²SCAN": 0.33, "HISS": 0.33, "r²SCAN": 0.31}, "part_of_each_relaxation_energy_from_ions_beyond_the_cell_eV": 0.22, "states": [{"charge": 3, "net_spin_μB": 1, "structure_in_HSE06": "One Ge lies 0.49 Å from a 6-fold site of In, with 4 O at 1.83 to 1.93 Å and 1 N at 1.87 Å. One N lies between the sites, with 1 O at 1.34 Å and 1 Ge at 1.87 Å. A 4-fold site of O is empty, 2.48 Å from the Ge and 1.33 Å from the N. Those two atoms are 1.87 Å apart.", "relaxation_energy_eV": {"HSE06": 1.38, "DD-r²SCAN": 1.45, "HISS": 1.52, "r²SCAN": 1.18}, "phonon_energy_meV": {"HSE06": 24, "DD-r²SCAN": 24, "HISS": 24, "r²SCAN": 24}, "Huang_Rhys_factor": {"HSE06": 51.0, "DD-r²SCAN": 54.0, "HISS": 57.0, "r²SCAN": 43.0}}, {"charge": 2, "net_spin_μB": 0, "structure_in_HSE06": "One Ge lies 0.32 Å from a 6-fold site of In, with 1 N at 1.84 Å and 4 O at 1.86 to 1.97 Å. One N lies between the sites, with 1 O at 1.49 Å, 1 Ge at 1.84 Å and 1 In at 2.51 Å. A 4-fold site of O is empty, 2.29 Å from the Ge and 1.05 Å from the N. Those two atoms are 1.84 Å apart.", "relaxation_energy_eV": {"HSE06": 1.31, "DD-r²SCAN": 1.37, "HISS": 1.41, "r²SCAN": 1.14}, "phonon_energy_meV": {"HSE06": 24, "DD-r²SCAN": 24, "HISS": 24, "r²SCAN": 24}, "Huang_Rhys_factor": {"HSE06": 49.0, "DD-r²SCAN": 51.0, "HISS": 53.0, "r²SCAN": 41.0}}], "electron_capture": {"reaction": "Ge_In–N_O(+3) + e⁻ → Ge_In–N_O(+2)", "centre": "attractive", "energy_released_eV": {"HSE06": 1.03, "DD-r²SCAN": 1.38, "HISS": 1.34, "r²SCAN": 0.92}, "barrier_rests_on_an_extended_curve_in": "r²SCAN", "barrier_on_the_curves_eV": {"HSE06": 0.02, "DD-r²SCAN": 0.0, "HISS": 0.0, "r²SCAN": 0.02}, "Marcus's_barrier_eV": {"HSE06": 0.02, "DD-r²SCAN": 0.0, "HISS": 0.0, "r²SCAN": 0.01}, "absorbed_light_that_frees_the_carrier_eV": {"HSE06": 2.41, "DD-r²SCAN": 2.83, "HISS": 2.85}, "doubts_on_the_cross_section": "With the coupling at Ge_In–N_O(+3) instead, HSE06 gives 5.1e-16 cm².", "direct_multiphonon_cross_section_at_300_K_cm²": {"HSE06": 1.3e-14, "DD-r²SCAN": 3.2e-14, "HISS": 2.9e-14, "r²SCAN": 1.2e-14}, "its_range_among_the_hybrids_in_decades": 0.4, "in_HSE06": {"coupling_eV_per_u½Å": 0.0081, "coupling_taken_at": "Ge_In–N_O(+2)", "Sommerfeld_factor_at_300_K": 22.0, "coefficient_at_300_K_cm³_per_s": 3.4e-07, "cross_section_cm²": {"150 K": 2.5e-14, "450 K": 9e-15}, "its_activation_energy_near_300_K_eV": -0.02}}, "hole_capture": {"reaction": "Ge_In–N_O(+2) + h⁺ → Ge_In–N_O(+3)", "centre": "repulsive", "energy_released_eV": {"HSE06": 1.58, "DD-r²SCAN": 2.14, "HISS": 2.21, "r²SCAN": 0.75}, "barrier_on_the_curves_eV": {"HSE06": 0.01, "DD-r²SCAN": 0.09, "HISS": 0.09, "r²SCAN": 0.05}, "Marcus's_barrier_eV": {"HSE06": 0.01, "DD-r²SCAN": 0.09, "HISS": 0.09, "r²SCAN": 0.04}, "emitted_light_eV": {"HSE06": 0.2, "DD-r²SCAN": 0.69, "HISS": 0.69}, "its_width_at_0_K_eV": {"DD-r²SCAN": 0.49, "HISS": 0.5}, "absorbed_light_that_frees_the_carrier_eV": {"DD-r²SCAN": 3.51}, "doubts_on_the_cross_section": "The coupling along the line is very weak, as it is where symmetry forbids it, so other vibrations, or a band just past the edge, may carry the capture. A point charge overstates the repulsion of so heavy or weakly screened a carrier.", "direct_multiphonon_cross_section_at_300_K_cm²": {"HSE06": "under 1e-24", "DD-r²SCAN": "under 1e-24", "HISS": "under 1e-24", "r²SCAN": "under 1e-24"}, "in_HSE06": {"coupling_eV_per_u½Å": 0.0014, "coupling_taken_at": "Ge_In–N_O(+3)", "Sommerfeld_factor_at_300_K": 2.3e-10}}, "agreement_between_methods": {"the_level_lies": {"in the gap's upper half": "HSE06, DD-r²SCAN and HISS", "in the gap's lower half": "r²SCAN"}, "the_lower_barrier_on_the_curves_is": {"neither, within 0.05 eV or both too high": "HSE06 and r²SCAN", "the electron's": "DD-r²SCAN and HISS"}, "the_electron's_capture_is": {"not inverted": "HSE06, HISS and r²SCAN", "inverted": "DD-r²SCAN"}, "the_hole's_capture_is": {"inverted": "HSE06, DD-r²SCAN and HISS", "not inverted": "r²SCAN"}, "range_of_λ_among_the_hybrids_as_percent_of_its_mean": 8}, "atoms_in_HSE06": {"orbital_that_takes_the_carrier": "By Löwdin's projections at x = 0.5 and one k-point, which can make like atoms differ, it has 59% on N1 (mostly p) and 18% on O1 (mostly p), and 1% on the half of the atoms that is furthest from the defect.", "bonds_and_near_distances_that_change_most_Å_from_+3_to_+2": ["In3–N1 3.034 → 2.563", "In1–N1 2.883 → 2.513", "O1–N1 1.337 → 1.487", "In3–O9 2.133 → 2.249", "O1–In4 2.307 → 2.213", "In1–O10 2.120 → 2.213"], "columns": "atom | place at x = 0, in Å from the defect's middle | move to x = 1, in Å | moments at x = 0 and 1, in μB | Bader charges likewise", "nearest_atoms": ["Ge1 | -1.30 0.33 -0.39 | 0.18 -0.04 0.04 | 0.03 0.00 | 2.40 2.39", "N1 | 0.57 0.29 -0.29 | 0.14 -0.22 0.17 | 0.62 0.00 | -0.49 -0.91", "O1 | 0.94 1.11 -1.28 | 0.13 -0.09 0.08 | 0.23 0.00 | -0.81 -0.92", "O2 | -1.93 -0.99 0.71 | 0.02 0.00 0.02 | 0.00 0.00 | -1.31 -1.31", "O3 | -1.93 1.65 -1.51 | 0.12 -0.04 0.03 | 0.00 0.00 | -1.30 -1.30", "O4 | -1.60 -0.88 -1.86 | 0.03 -0.02 0.01 | 0.01 0.00 | -1.31 -1.31", "O5 | -1.62 1.57 1.05 | 0.03 0.00 0.02 | 0.02 0.00 | -1.31 -1.31", "In1 | 2.14 0.43 2.13 | -0.12 0.04 -0.14 | 0.01 0.00 | 1.95 1.93", "In2 | -0.53 -1.91 2.21 | -0.01 -0.01 0.01 | 0.00 0.00 | 1.94 1.93", "In3 | 2.19 -2.27 -0.20 | -0.14 0.16 0.00 | 0.01 0.00 | 1.95 1.94", "O6 | 0.66 -3.16 1.05 | -0.03 -0.03 0.02 | 0.00 0.00 | -1.29 -1.30", "O7 | 1.08 -1.02 3.30 | -0.01 0.01 -0.01 | 0.00 0.00 | -1.29 -1.30", "O8 | 3.36 -0.98 1.09 | 0.02 0.04 0.00 | 0.00 0.00 | -1.29 -1.30", "In4 | 2.19 0.33 -3.05 | -0.03 -0.01 0.06 | 0.02 0.00 | 1.99 1.98", "O9 | 3.43 -3.77 0.69 | -0.04 0.06 -0.03 | 0.00 0.00 | -1.30 -1.31", "O10 | 3.42 1.35 3.54 | -0.04 -0.03 -0.04 | 0.00 0.00 | -1.31 -1.31"]}, "curves_in_HSE06": {"columns": "x | Q in u½Å | the cell's energy in eV above its own minimum, of Ge_In–N_O(+3) | of Ge_In–N_O(+2). Brackets mark a point that the curve leaves out, as one charge's electrons are changing their state there or before it, and a dash one that wasn't obtained.", "points": ["-1.36 | -5.75 | 2.620 | –", "-1.02 | -4.31 | 1.417 | (3.001)", "-0.68 | -2.89 | 0.613 | (2.337)", "-0.34 | -1.44 | 0.148 | (1.723)", "0.00 | 0.00 | 0.000 | 1.092", "0.25 | 1.06 | 0.076 | 0.633", "0.50 | 2.11 | 0.298 | 0.288", "0.75 | 3.17 | 0.662 | 0.074", "1.00 | 4.22 | 1.159 | 0.000", "1.35 | 5.68 | 2.032 | 0.156", "1.67 | 7.05 | (2.774) | 0.628", "1.98 | 8.34 | – | 1.438", "2.27 | 9.57 | – | 2.649"]}, "host_crystal": {"primitive_cell_Å": ["5.0785 5.0785 5.0785", "5.0785 -5.0785 -5.0785", "-5.0785 5.0785 -5.0785"], "supercell_matrix": [[-1, 1, 0], [-1, -1, -2], [-1, -2, -1]], "nearest_image_Å": 14.4, "means_over_directions_in_r²SCAN": {"optical_permittivity": 4.31, "static_permittivity": 10.5, "mean_longitudinal_optical_phonon_meV": 70}, "masses_of_one_band_and_valley_in_HSE06": {"electron": {"density_of_states": 0.22, "harmonic_mean": 0.22}, "hole": {"density_of_states": 5.0, "harmonic_mean": 4.4}}}, "notes_on_the_results": {"notes_with_values_in_HSE06_unless_they_name_another_method": ["In Ge_In–N_O(+3), N has left its site.", "In Ge_In–N_O(+2), N has left its site.", "At the other charge's structure Ge_In–N_O(+2) has a lower electronic state than the one whose values are given: by 0.20 eV in HSE06 (net spin 0 μB), 0.17 eV in DD-r²SCAN (net spin 0 μB), 0.05 eV in HISS (net spin 2 μB) and 0.10 eV in r²SCAN (net spin 0.1 μB).", "In r²SCAN the curves leave out one or more points at or between the minima, from where the energy or slope breaks from their trend, so barriers beyond that are less sure."]}, "run_times": ["HSE06 relaxation and search for lower electronic states in our DFT code, 3 runs (160 atoms): 28 to 30 s each on one H100.", "HSE06 in our DFT code: both charges' relaxations, the points of both curves, and the searches for lower electronic states (160 atoms): 221 s on one H100.", "HSE06 relaxation of the perfect supercell, and band edges in the primitive cell, in our DFT code (160 atoms): 18 s on one H200.", "HSE06 electron–phonon couplings with the band edges in our DFT code (160 atoms): 246 s on one H100.", "DD-r²SCAN in our DFT code: both charges' relaxations, the points of both curves, and the searches for lower electronic states (160 atoms): 368 s on one H100.", "DD-r²SCAN relaxation of the perfect supercell, and band edges in the primitive cell, in our DFT code (160 atoms): 17 s on one H100.", "HISS in our DFT code: both charges' relaxations, the points of both curves, and the searches for lower electronic states (160 atoms): 317 s on one H100.", "HISS relaxation of the perfect supercell, and band edges in the primitive cell, in our DFT code (160 atoms): 38 s on one H200.", "r²SCAN in our DFT code: both charges' relaxations, the points of both curves, and the searches for lower electronic states (160 atoms): 1,029 s on 32 vCPUs (Intel Xeon 6975P-C).", "r²SCAN relaxation of the perfect supercell, and band edges in the primitive cell, in our DFT code (160 atoms): 28 s on 32 vCPUs (AMD EPYC)."]}